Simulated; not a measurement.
{"formula": "ScF3", "space_group": "Pm-3m", "property": "the electronic and static permittivities, Born charges and optical vibrations at Γ", "method": {"name": "the dielectric response, starting from the crystal as relaxed in r²SCAN", "program": "our DFT code", "run_in": "r²SCAN", "as_run": ["Our DFT code calculated the response to a field and the vibrations at Γ by perturbation theory in r²SCAN, for the relaxed crystal."], "by_quantity": ["birefringence: r²SCAN, of the electrons alone, at long wavelengths; in size", "refractive index: r²SCAN, of the electrons alone, at long wavelengths"], "in_general": "Perturbation theory gives the electronic permittivity and, except in most magnets, the Born charges. Where it can't take the ground state's functional, another stands in. Harmonic vibrations give the ions' part. Against measurements, r²SCAN's electronic permittivity was typically 5% off (HSE06's 2%), at worst 31% high or 66% low, and the top frequency 3%. Across 120 crystals, r²SCAN's static permittivity was typically 4% off below 20, and 21% above. Our DFT code gives the electrons' response and force constants. A repeat uses VASP. Our own scripts take slopes where runs give only forces or Berry phases, impose symmetry and sum rules, find the modes, and apply Gonze and Lee's formulas."}, "notes": ["Our DFT code calculated the response to a field and the vibrations at Γ by perturbation theory in r²SCAN, for the relaxed crystal."], "structure": {"cell": {"a": 4.03}, "sites": [["Sc", "1a", 0, 0, 0], ["F", "3d", 0.5, 0, 0]], "relaxed_in": "r²SCAN", "starting_structure": "a measured one from the Crystallography Open Database"}, "values": {"electronic_permittivity": 2.12, "static_permittivity": 7.4, "refractive_index": 1.457, "birefringence": 0, "lowest_optical_vibration_at_Γ_in_cm⁻¹": 134, "highest_vibration_at_Γ_without_the_longitudinal_shift_in_cm⁻¹": 467, "highest_vibration_at_Γ_with_the_longitudinal_shift_in_cm⁻¹": 672}, "notes_on_the_results": {"notes": ["Electronic permittivity ε∞, with the ions held: 2.12. Well below the gap and above the vibrations, the mean gives a refractive index of 1.457.", "Born charges in e, as means over directions: Sc +3.90, F −1.30 (principal values −2.58, −0.66 and −0.66).", "Static permittivity, with the ions free and the cell held: 7.41. Of the 5.29 that the ions add to the mean, 3.37 comes from the vibration at 198 cm⁻¹ (kinetic energy 63% F and 37% Sc) and 1.92 from that at 467 cm⁻¹ (81% F and 19% Sc). The polar vibrations' mean frequency, weighted by what each adds and taken over inverse squares, is 237 cm⁻¹.", "Optical vibrations at Γ, without the longitudinal shift, in cm⁻¹: 134 (×3), 198* (×3), 467* (×3). Those marked * are infrared-active. The lowest one's kinetic energy is 100% F, and the highest one's 81% F and 19% Sc. With the field that a long polar wave brings, the highest frequency in any direction is 672 cm⁻¹, and that vibration's kinetic energy is 64% F and 36% Sc."]}, "run_times": {"this_calculation": ["Our DFT code, r²SCAN DFPT Γ-point phonons, permittivity and Born charges with their ground state (4 atoms, 128 k-points): 21 s on 4 vCPUs (Intel Xeon)."]}}